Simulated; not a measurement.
{"formula": "Ta5Nb5Ir2", "space_group": "C2/m", "property": "Mössbauer parameters", "of": {"nucleus": "193Ir"}, "method": {"name": "r²SCAN", "program": "dft", "known_error": "These runs use's own PAW data, which differ from the ground state's."}, "notes": ["Spin–orbit coupling is left out, which can move the gradients at and beside Ta and Ir. In our tests it moved some heavy elements' by next to nothing, and Bi's in Bi₂Se₃ by over half."], "values": {"sites": {"Ir": {"isomer_shift_mm_per_s": 1.32, "quadrupole_splitting_mm_per_s": -1.98, "Vzz_1e21_V_per_m2": -12.7, "asymmetry": 0.22, "Vzz_axis": "at 56° to its shortest bond (to Nb)"}}}, "structure": {"cell": {"a": 13.839, "b": 4.596, "c": 7.994, "beta": 125.47}, "sites": [["Ta", "2a", 0, 0, 0], ["Ta", "4i", 0.0858, 0, 0.4202], ["Ta", "4i", 0.1662, 0, 0.8371], ["Nb", "2d", 0, 0.5, 0.5], ["Nb", "4i", 0.2499, 0, 0.2566], ["Nb", "4i", 0.4177, 0, 0.0865], ["Ir", "4i", 0.3335, 0, 0.6683]], "relaxed_in": "r²SCAN", "starting_structure": "a calculated one from the Alexandria database"}, "ground_state": {"method": "r²SCAN", "program": "dft", "energy_above_hull_meV_per_atom": 79, "magnetic_order": "none"}, "notes_on_the_results": {"notes": ["The parameters are for atoms at rest. Velocities are for the γ ray of 73 keV. The splitting has the sign of eQVzz, for the ground level's tabulated quadrupole moment Q of +751 mb (Stone, IAEA, INDC(NDS)-0833, 2021).", "By Löwdin's projections in the DFT code, Ir's d orbitals hold 7.84 electrons, and dxy + dx²−y² − (dxz + dyz)/2 − dz² is +0.02, with z along the axis of Vzz. These counts move charge from anions to cations, so they compare only between sites with like neighbours, and to about 0.03 electron. A positive imbalance makes Vzz more positive, but uneven p orbitals, which aren't counted, often outweigh it.", "The isomer shift is against Ir metal, from the density at the nucleus by a straight line that is fitted to the measured shifts of 7 sites. So few sites make the known error itself unsure, and five of them are complex ions, which we calculated in salts of our own choice."]}, "run_times": {"this_property": ["r²SCAN single point with electric field gradients (12 atoms, 864 k-points): 8.2 min on 4 vCPUs (Intel Xeon).", "r²SCAN single point with electric field gradients on a coarser k-mesh as a check (12 atoms, 480 k-points): 3.0 min on 4 vCPUs (Intel Xeon).", "r²SCAN single point (12 atoms, 480 k-points): 22 s on 16 vCPUs (Intel Xeon).", "Together these used 51 vCPU-minutes."]}}